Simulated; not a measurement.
{"formula": "HfTaCo2Ir2Zn2", "space_group": "P-4m2", "property": "a calculation that gave no result", "of": {"calculation": "magnetocrystalline anisotropy", "settings": {"functional": "r2SCAN", "self-consistent": false}}, "method": {"name": "magnetocrystalline anisotropy, for the crystal as relaxed in r²SCAN", "program": "dft"}, "notes": ["The remaining notes are on the crystal's structure and ground state.", "r²SCAN puts the magnetic metals Cr, Fe and Co too low in energy beside many of their compounds, so one that has been made can seem unstable, most of all where that element is among its competing phases.", "r²SCAN can give a metal moments that are too large, or that the real one lacks, and can choose the wrong order."], "structure": {"cell": {"a": 4.323, "c": 6.158}, "sites": [["Hf", "1a", 0, 0, 0], ["Ta", "1c", 0.5, 0.5, 0.5], ["Co", "2g", 0, 0.5, 0.2572], ["Ir", "2g", 0, 0.5, 0.7414], ["Zn", "1b", 0.5, 0.5, 0], ["Zn", "1d", 0, 0, 0.5]], "relaxed_in": "r²SCAN", "starting_structure": "a calculated one from the Open Quantum Materials Database"}, "ground_state": {"method": "r²SCAN", "program": "dft", "energy_above_hull_meV_per_atom": 20, "magnetic_order": "antiferromagnetic"}, "notes_on_the_results": {"notes": ["The anisotropy is not settled, since the spins' response to spin–orbit coupling comes out unstable. An unstable response may be the method's fault, or the calculated collinear order may be no minimum."]}, "run_times": {"this_calculation": ["r²SCAN single point with force-theorem magnetic anisotropy, stopped by an error, 3 runs (16 atoms, 216 k-points, spin-polarised): 3.4 to 6.1 min each on 16 vCPUs, summing to 14 min."]}}